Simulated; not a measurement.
{"formula": "RbAsClF3", "space_group": "P-1", "property": "spin–orbit splittings at the band edges", "method": {"name": "r²SCAN with spin–orbit coupling", "program": "dft", "known_error": "In our tests on 11 semiconductors with no atom heavier than tellurium, r²SCAN's split-off energies were typically 5% under the measured ones (in Carrier and Wei, arXiv:cond-mat/0403409), while its gaps are usually too narrow, and its spin splittings have had only one test against measurement (Sakano et al., arXiv:1205.3005)."}, "notes": ["The bands, and so the gap, were made self-consistent with spin–orbit coupling, with no atom moved.", "The crystal has an inversion, which with time reversal keeps every level twofold, so no band's spins are split.", "Coordinates of k are in the reciprocal axes of the conventional cell.", "The remaining notes are on the crystal's structure and ground state.", "The gap of a halide in r²SCAN is typically 25 to 35% too narrow, by our tests."], "values": {"r²SCAN_gap_without_the_coupling_eV": 5.0, "r²SCAN_gap_with_the_coupling_eV": 4.99, "valence_top_at": "zone-boundary point k = (0, 0, 0.5)", "conduction_bottom_at": "near k = (0.52, −0.37, 0.29)", "valence_spin_splitting_meV": 0, "valence_spin_splitting_coefficient_α_eV_Å": 0, "conduction_spin_splitting_meV": 0, "conduction_spin_splitting_coefficient_α_eV_Å": 0}, "structure": {"cell": {"a": 4.626, "b": 7.546, "c": 8.301, "alpha": 112.45, "beta": 99.58, "gamma": 104.65}, "sites": [["Rb", "2i", 0.0164, 0.3322, 0.1867], ["As", "2i", 0.348, 0.1558, 0.7084], ["Cl", "2i", 0.4521, 0.7732, 0.5774], ["F", "2i", 0.2448, 0.7553, 0.1943], ["F", "2i", 0.2985, 0.1278, 0.9089], ["F", "2i", 0.3634, 0.4149, 0.8052]], "relaxed_in": "r²SCAN", "starting_structure": "a calculated one from the Open Quantum Materials Database"}, "ground_state": {"method": "r²SCAN", "program": "dft", "energy_above_hull_meV_per_atom": 0, "magnetic_order": "none"}, "notes_on_the_results": {"notes": ["Without the coupling, neither edge is a threefold level that lies clear of the other bands, so no split-off energy is given."]}, "run_times": {"this_property": ["r²SCAN+SOC single point with band energies (12 atoms, 45 k-points, with a search for the band edges over many further k-points): 9 s on 16 vCPUs (AMD EPYC)."]}}